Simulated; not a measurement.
{"series": "Competing phases: rutile TiO₂ with 1 M for Ti and 1 F for O in 16 formula units, in the lowest arrangement found, stress-free", "what_changes": "M", "about": "These values are gathered from the members' own records, and the series may have further members that aren't given here. A pair of members is compared in the methods that have both. The methods disagree on it if two put it in opposite orders, each by more than any stated margin, and it's otherwise too close to tell if one is within that margin. Signs are counted likewise. A percentage is null where the mean size is within the margin. Agreement between methods doesn't show that they're right.", "quantities": [{"quantity": "the anatase phase's energy over the rutile one's, in meV per formula unit", "methods_and_checks": ["DFT in VASP at 0 K, in small ordered cells, from structures that the learned potential PET-MAD proposed. Each functional has its own relaxations, but for HSE06, which is on the r²SCAN+rVV10 structures. Of the checks against measurements that bear on such cells, r²SCAN+rVV10 passed none and missed 1, as the members' records say. A doped cell is one arrangement in one shape of cell, either of which can decide the sign of a change. Every method here puts undoped anatase, brookite and α-PbO₂-type TiO₂ below rutile, though all three are measured to lie above it."], "members": [{"member": "Al", "r²SCAN+rVV10": 13.6, "PBEsol": -43.4, "LDA": -15.4, "HSE06": -72.3}, {"member": "B", "r²SCAN+rVV10": 25.6, "PBEsol": -29.2, "LDA": -1.1, "HSE06": -55.7}, {"member": "Bi", "note": "The anatase cell ends in another form in PBEsol than in the LDA, so their values are for different structures, in which some distances differ by about 0.5 Å or more, even at one volume.", "r²SCAN+rVV10": -2.2, "PBEsol": -59.4, "LDA": -31.6, "HSE06": -96.3}, {"member": "Dy", "r²SCAN+rVV10": -7.5, "PBEsol": -65.8, "LDA": -37.5, "HSE06": -100.0}, {"member": "Er", "r²SCAN+rVV10": -0.5, "PBEsol": -61.1, "LDA": -30.3, "HSE06": -93.8}, {"member": "Gd", "r²SCAN+rVV10": -8.3, "PBEsol": -67.0, "LDA": -37.3, "HSE06": -103.0}, {"member": "In", "r²SCAN+rVV10": 22.3, "PBEsol": -39.1, "LDA": -7.4, "HSE06": -71.0}, {"member": "La", "note": "The rutile cell is partly rebuilt, since its framework has 2 bonds that the ideal phase lacks. ", "r²SCAN+rVV10": -22.8, "PBEsol": -79.8, "LDA": -48.6, "HSE06": -121.6}, {"member": "Lu", "r²SCAN+rVV10": 4.4, "PBEsol": -55.9, "LDA": -26.2, "HSE06": -88.3}, {"member": "Nd", "note": "The rutile cell is partly rebuilt, since its framework has 2 bonds that the ideal phase lacks. ", "r²SCAN+rVV10": -11.3, "PBEsol": -70.9, "LDA": -39.2, "HSE06": -107.8}, {"member": "Sc", "r²SCAN+rVV10": 10.5, "PBEsol": -49.1, "LDA": -20.3, "HSE06": -78.2}, {"member": "Y", "r²SCAN+rVV10": -3.2, "PBEsol": -63.1, "LDA": -32.3, "HSE06": -96.6}], "agreement": {"margin": 1.5, "all methods": {"on_each_member's_sign": {"agree": 6, "disagree": 5, "too_close_to_tell": 1}, "on_each_pair's_order": {"agree": 62, "disagree": 1, "too_close_to_tell": 3}}, "PBEsol against r²SCAN+rVV10": {"on_each_member's_sign": {"agree": 6, "disagree": 5, "too_close_to_tell": 1}, "on_each_pair's_order": {"agree": 63, "disagree": 1, "too_close_to_tell": 2}, "mean_difference": -58.7, "mean_absolute_difference_as_percent_of_the_mean_size": 532.8, "mean_absolute_difference_in_changes_between_members_as_percent_of_their_mean_size": 13.3}, "LDA against r²SCAN+rVV10": {"on_each_member's_sign": {"agree": 6, "disagree": 4, "too_close_to_tell": 2}, "on_each_pair's_order": {"agree": 63, "disagree": 0, "too_close_to_tell": 3}, "mean_difference": -29.0, "mean_absolute_difference_as_percent_of_the_mean_size": 263.1, "mean_absolute_difference_in_changes_between_members_as_percent_of_their_mean_size": 10.1}, "HSE06 against r²SCAN+rVV10": {"on_each_member's_sign": {"agree": 6, "disagree": 5, "too_close_to_tell": 1}, "on_each_pair's_order": {"agree": 63, "disagree": 0, "too_close_to_tell": 3}, "mean_difference": -92.1, "mean_absolute_difference_as_percent_of_the_mean_size": 836.0, "mean_absolute_difference_in_changes_between_members_as_percent_of_their_mean_size": 30.8}}}, {"quantity": "the α-PbO₂-type phase's energy over the rutile one's, in meV per formula unit", "methods_and_checks": ["DFT in VASP at 0 K, in small ordered cells, from structures that the learned potential PET-MAD proposed. Each functional has its own relaxations, but for HSE06, which is on the r²SCAN+rVV10 structures. Of the checks against measurements that bear on such cells, r²SCAN+rVV10 passed none and missed 1, as the members' records say. A doped cell is one arrangement in one shape of cell, either of which can decide the sign of a change. Every method here puts undoped anatase, brookite and α-PbO₂-type TiO₂ below rutile, though all three are measured to lie above it."], "members": [{"member": "Al", "r²SCAN+rVV10": -16.3, "PBEsol": -11.9, "LDA": -19.0, "HSE06": 2.1}, {"member": "B", "r²SCAN+rVV10": -2.5, "PBEsol": 2.4, "LDA": -5.2, "HSE06": 17.1}, {"member": "Bi", "r²SCAN+rVV10": -36.5, "PBEsol": -27.4, "LDA": -37.3, "HSE06": -17.3}, {"member": "Dy", "r²SCAN+rVV10": -44.0, "PBEsol": -34.8, "LDA": -46.4, "HSE06": -21.0}, {"member": "Er", "r²SCAN+rVV10": -36.3, "PBEsol": -30.0, "LDA": -38.5, "HSE06": -15.4}, {"member": "Gd", "note": "The α-PbO₂-type cell is partly rebuilt, since its framework has 2 bonds that the ideal phase lacks. ", "r²SCAN+rVV10": -46.0, "PBEsol": -36.4, "LDA": -47.0, "HSE06": -23.7}, {"member": "In", "r²SCAN+rVV10": -21.8, "PBEsol": -17.9, "LDA": -24.0, "HSE06": -4.4}, {"member": "La", "note": "The rutile cell is partly rebuilt, since its framework has 2 bonds that the ideal phase lacks. The α-PbO₂-type cell is partly rebuilt, since its framework has 2 bonds that the ideal phase lacks.", "r²SCAN+rVV10": -53.6, "PBEsol": -44.2, "LDA": -53.7, "HSE06": -34.7}, {"member": "Lu", "r²SCAN+rVV10": -31.0, "PBEsol": -25.5, "LDA": -34.0, "HSE06": -11.1}, {"member": "Nd", "note": "The rutile cell is partly rebuilt, since its framework has 2 bonds that the ideal phase lacks. The α-PbO₂-type cell is partly rebuilt, since its framework has 2 bonds that the ideal phase lacks. ", "r²SCAN+rVV10": -48.4, "PBEsol": -40.8, "LDA": -46.5, "HSE06": -31.0}, {"member": "Sc", "r²SCAN+rVV10": -21.6, "PBEsol": -17.2, "LDA": -24.6, "HSE06": -2.6}, {"member": "Y", "r²SCAN+rVV10": -38.4, "PBEsol": -30.9, "LDA": -39.5, "HSE06": -17.3}], "agreement": {"margin": 1.5, "all methods": {"on_each_member's_sign": {"agree": 10, "disagree": 2}, "on_each_pair's_order": {"agree": 59, "disagree": 1, "too_close_to_tell": 6}}, "PBEsol against r²SCAN+rVV10": {"on_each_member's_sign": {"agree": 11, "disagree": 1}, "on_each_pair's_order": {"agree": 63, "disagree": 0, "too_close_to_tell": 3}, "mean_difference": 6.82, "mean_absolute_difference_as_percent_of_the_mean_size": 20.6, "mean_absolute_difference_in_changes_between_members_as_percent_of_their_mean_size": 14.7}, "LDA against r²SCAN+rVV10": {"on_each_member's_sign": {"agree": 12, "disagree": 0}, "on_each_pair's_order": {"agree": 60, "disagree": 0, "too_close_to_tell": 6}, "mean_difference": -1.61, "mean_absolute_difference_as_percent_of_the_mean_size": 5.8, "mean_absolute_difference_in_changes_between_members_as_percent_of_their_mean_size": 9.1}, "HSE06 against r²SCAN+rVV10": {"on_each_member's_sign": {"agree": 10, "disagree": 2}, "on_each_pair's_order": {"agree": 63, "disagree": 0, "too_close_to_tell": 3}, "mean_difference": 19.8, "mean_absolute_difference_as_percent_of_the_mean_size": 59.8, "mean_absolute_difference_in_changes_between_members_as_percent_of_their_mean_size": 11.9}}}]}